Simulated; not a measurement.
{"formula": "YRh4B4", "space_group": "P4_2/nmc", "property": "relaxed structure and formation energy", "method": {"name": "r²SCAN", "program": "dft", "known_error": "On alloys and other crystals with few anions or none in our tests, it missed measured formation enthalpies by 0.05 eV per atom and volumes by 1.5% on average. Its competing phases and elements may have used one too. Put on one zero, their energies agreed within 0.13 meV per atom in nine of ten, but about one magnetic run in fifty ended in another state."}, "notes": ["A learned potential took the relaxation's first steps, and DFT finished it. No distortion of lower symmetry was looked for, except any that an order of spins or orbitals brings, so the crystal may be unstable against one.", "The hull is built from a list of measured and predicted phases of these elements, in the same method. Most of those were relaxed by a learned potential and then loosely by DFT, which in a few left the potential's cell as it was.", "In our tests the cohesive energies of 22 transition metals missed by 0.4 eV per atom on average, and a compound carries its elements' errors in proportion.", "The states at the Fermi level are averaged over about 0.1 eV.", "The formation energy is relative to hcp Y (ferromagnetic in r²SCAN, unlike the real metal; the moments lower it by about 40 meV per atom), fcc Rh and α-rhombohedral B.", "A real form can lie above another if it is made at high pressure or temperature. DFT can also misrank two forms, as r²SCAN puts rutile above anatase, and hcp Co above bcc."], "values": {"formation_energy_eV_per_atom": -0.638, "energy_above_hull_meV_per_atom": 19, "cohesive_energy_eV_per_atom": 6.27, "band_gap_eV": 0.0, "states_at_fermi_level_per_eV_per_atom": 0.47, "unenhanced_sommerfeld_coefficient_mJ_per_K2_per_mol_of_atoms": 1.11, "density_g_per_cm3": 8.64, "volume_Å3_per_atom": 11.61, "magnetic_order": "none", "dimensions_of_bonding": 3, "is_polar": false, "nearest_neighbours_Å": {"B–B": 1.81, "Rh–B": 2.19, "Y–Rh": 2.94}, "neighbours": {"Y": "12 Rh (4 at 2.94 and 8 at 3.16 Å) and 12 B (8 at 3.02 and 4 at 3.13 Å)", "Rh": "5 B (2 at 2.19, 2 at 2.21 and 1 at 2.23 Å), 6 Rh at 2.64 to 3.08 Å and 3 Y (1 at 2.94 and 2 at 3.16 Å)", "B": "1 B at 1.81 Å, 5 Rh (2 at 2.19, 2 at 2.21 and 1 at 2.23 Å) and 3 Y (2 at 3.02 and 1 at 3.13 Å)"}, "lowest_mixture_of_other_formulas": [{"formula": "Y2Rh9B6", "space_group": "P6/mmm", "share_of_atoms": 0.63, "formation_energy_eV_per_atom": -0.702, "structure_is_from": "the Materials Project"}, {"formula": "YRhB4", "space_group": "I4/mmm", "share_of_atoms": 0.222, "formation_energy_eV_per_atom": -0.675, "structure_is_by_analogy": true}, {"formula": "RhB", "space_group": "P6_3/mmc", "share_of_atoms": 0.148, "formation_energy_eV_per_atom": -0.435, "structure_is_from": "the Materials Project"}], "energy_above_that_mixture_meV_per_atom": 19}, "measured": ["Measured at an unlisted temperature: a = 5.308 Å and c = 7.403 Å (Vandenberg and Matthias, Proceedings of the National Academy of Sciences, 1977; COD 1511508). The relaxed volume is 0.2% larger. In the measured cell, the relaxed fractional coordinates put every atom within 0.07 Å of its measured place.", "The measured Debye temperature is 505 K, from the heat capacity, on a nearly single-phase sample (Jatmika et al., Superconductor Science and Technology, 2020).", "The measured electron–phonon coupling is 0.69, on a nearly single-phase sample (Jatmika et al., Superconductor Science and Technology, 2020).", "The measured superconducting critical temperature is 11.34 K (quoted by Buzea and Yamashita, arXiv:cond-mat/0108265, 2001).", "Measured: Sommerfeld coefficient 2.44 mJ/(K²·mol of atoms) (CeCo4B4 type, heat capacity).", "Measured: Sommerfeld coefficient 3.11 mJ/(K²·mol of atoms) (CeCo4B4 type, heat capacity).", "Measured: band gap 0 eV (CeCo4B4 type, a metal, no gap).", "Measured: volume 11.59 Å³/atom (diffraction)."], "structure": {"origin_choice": 2, "cell": {"a": 5.309, "c": 7.416}, "sites": [["Y", "2a", 0.75, 0.25, 0.75], ["Rh", "8g", 0.25, 0.5016, 0.6047], ["B", "8g", 0.25, 0.0799, 0.9003]], "relaxed_in": "r²SCAN", "before_relaxation": {"source": "a measured one from the Crystallography Open Database", "space_group": "P4_2/nmc", "origin_choice": 2, "cell": {"a": 5.308, "c": 7.403}, "sites": [["Y", "2a", 0.75, 0.25, 0.75], ["Rh", "8g", 0.25, 0.502, 0.613], ["B", "8g", 0.25, 0.075, 0.903]]}}, "notes_on_the_results": {"notes": ["Another structure of this formula, one built by analogy with a form of YIr₄B₄, in space group P4_2/n, lies 13 meV per atom below the crystal. That structure has a formation energy of −0.651 eV per atom and 12.4 Å³ per atom, and is listed with 18 atoms in its primitive cell. On its own mesh of k-points, that structure's gap is zero in r²SCAN.", "The relaxed crystal is itself among the listed phases, one from the Materials Project, and the Materials Project or the COD lists a sample in its space group.", "No lower state came from starting with parallel or opposed spins."]}, "run_times": {"relaxation_and_ground_state": ["r²SCAN single point, 7 runs (18 atoms): from 10 s (150 k-points, light settings) to 25 s (150 k-points, spin-polarised, light settings) on 4 vCPUs (AMD EPYC), summing to 1.7 min.", "r²SCAN single point, 4 runs (18 atoms): from 7 s (490 k-points) to 13 s (150 k-points, spin-polarised, light settings) on 16 vCPUs (AMD EPYC), summing to 39 s.", "r²SCAN relaxation (18 atoms, 245 k-points, 5 steps): 13 s on 16 vCPUs (AMD EPYC).", "r²SCAN single point with band energies (18 atoms, 216 k-points, bands at 123 k-points): 11 s on 16 vCPUs (AMD EPYC).", "Together these used 24 vCPU-minutes."]}}